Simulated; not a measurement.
{"formula": "GeSe", "space_group": "R-3m", "property": "refractive index and optical absorption", "method": {"name": "r²SCAN+rVV10 by independent particles, moved to HSE06's gap, without excitons, local fields, phonons or spin–orbit coupling", "program": "dft", "known_error": "In our tests on 54 crystals with direct gaps over 1.2 eV, it missed the refractive index measured below the gap by 3% on average, while Abbe numbers were about a quarter too high, and absorption near the edge was often only half the measured."}, "notes": ["Local fields would lower the index and the absorption most for light polarised perpendicular to its layers. In our tests on four layered semiconductors, that index less the one within the layers was 0.2 to 0.6 too high, so a large birefringence may be half the real one, and a small one many times too small or of the wrong sign."], "caution": "The crystal's structure or ground state is in some doubt; see the notes after the results.", "structure": {"cell": {"a": 3.757, "c": 23.292}, "sites": [["Ge", "6c", 0, 0, 0.1252], ["Se", "6c", 0, 0, 0.4012]], "relaxed_in": "r²SCAN+rVV10", "starting_structure": "a calculated one from the Alexandria database"}, "values": {"refractive_index_at_long_wavelengths": 4.18, "electronic_permittivity": 17.4, "refractive_index_at_589_nm": 4.24, "refractive_index_at_589_nm_by_polarisation": {"across c": 4.17, "along c": 4.43}, "birefringence_at_long_wavelengths": 0.829, "birefringence_at_589_nm": 0.262, "abbe_number": null, "onset_of_direct_absorption_at_1_per_μm_eV": 0.73, "onset_above_band_gap_eV": 0.5, "onset_of_direct_absorption_at_10_per_μm_eV": 1.26, "direct_absorption_at_589_nm_per_μm": 40, "efficiency_of_an_ideal_solar_cell_0.5_μm_thick_by_direct_absorption_percent": 1.9}, "measured": ["Measured on GeSe (Pnma): refractive index 4.25 (at 589 nm)."], "ground_state": {"method": "r²SCAN+rVV10", "program": "dft", "energy_above_hull_meV_per_atom": 0, "magnetic_order": "none"}, "notes_on_the_results": {"notes": ["Every transition is moved up by 0.12 eV, which makes the least direct gap 0.40 eV, as in HSE06. The band gap in HSE06 is 0.23 eV, and without phonons nothing is absorbed between the two.", "The transition across r²SCAN+rVV10's least direct gap, at Γ, is weak: its Kane energy 2|p|²/m is 0.23 eV, as a mean over polarisations (0.00 across c and 0.69 along c). The first transition at that point whose mean Kane energy is 1 eV or more lies 0.83 eV higher.", "Direct absorption that is under 1 per μm, but can still matter in a thick piece, begins at the least direct gap of 0.40 eV.", "Some polarisation reaches 1 per μm at 0.51 eV, and at 0.74 eV all of them do, a spread of 0.23 eV. By axis, it is first reached at 0.74 eV across c and 0.51 eV along c.", "Up to 7 eV, the mean ε₂, smoothed, has peaks of 14 at 2.1 eV, 21 at 3.3 eV and 23 at 4.5 eV.", "Light of 589 nm lies above the direct gap, so the index there is the real part of a complex one, which we haven't tested and which can change fast with the wavelength. The mean index doesn't rise from 656 nm to 486, where it is 4.44 and 3.94, so it has no Abbe number.", "Sunlight (AM1.5G) offers 69.0 mA/cm² above the band gap of 0.23 eV, of which a film 500 nm thick on a mirror, with no reflection at its front, absorbs 60.3 by direct transitions. With only the radiative loss of a perfect absorber with that gap, a film's efficiency would be 1.9%.", "The onsets share the error of HSE06's gap. In our tests on 27 semiconductors to which it gave under 1 eV, HSE06 missed the measured gap by 0.2 eV on average.", "The remaining notes are on the crystal's structure and ground state.", "In r²SCAN+rVV10, a gap as narrow as this crystal's is often half the real one, or less."]}, "run_times": {"this_property": ["HSE06 single point with band energies, 2 runs (4 atoms, 196 k-points, bands at 3 k-points): 12 to 15 s each on 16 vCPUs (AMD EPYC).", "r²SCAN+rVV10 single point with independent-particle optics, 2 runs (4 atoms, 432 k-points): 10 s (1 k-point for the optics, 6 empty bands) and 3.2 min (19 empty bands) on 4 vCPUs (AMD EPYC).", "Together these used 21 vCPU-minutes."]}}